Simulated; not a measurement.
{"formula": "Y2IrPd", "space_group": "Fm-3m", "property": "relaxed structure and formation energy", "method": {"name": "r²SCAN", "program": "our DFT code", "known_error": "On alloys and other crystals with few anions or none in our tests, it missed measured formation enthalpies by 0.05 eV per atom and volumes by 1.5% on average. Its competing phases and elements may have used one too. Put on one zero, their energies agreed within 0.13 meV per atom in nine of ten, but about one magnetic run in fifty ended in another state."}, "notes": ["A learned potential took the relaxation's first steps, and DFT finished it. No distortion of lower symmetry was looked for, except any that an order of spins or orbitals brings, so the crystal may be unstable against one.", "The values with spin–orbit coupling rest on a further run, with no atom moved. All the others leave it out. In our tests on six compounds, our DFT code and VASP differed by 0.01 eV per atom on average in the coupling's effect on the formation energy.", "The hull is built from a list of measured and predicted phases of these elements, in the same method. Most of those were relaxed by a learned potential and then loosely by DFT, which in a few left the potential's cell as it was.", "In our tests the cohesive energies of 22 transition metals missed by 0.4 eV per atom on average, and a compound carries its elements' errors in proportion.", "The states at the Fermi level are averaged over about 0.1 eV.", "The formation energy is relative to hcp Y (ferromagnetic in r²SCAN, unlike the real metal; the moments lower that metal by about 40 meV per Y atom), fcc Ir and fcc Pd (ferromagnetic in r²SCAN, unlike the real metal; the moments lower that metal by about 10 meV per Pd atom).", "Our list of phases has no other structure of this formula, so none was compared.", "The relaxed crystal is itself among the listed phases, one from the Materials Project."], "values": {"formation_energy_eV_per_atom": -0.924, "energy_above_hull_meV_per_atom": 0, "cohesive_energy_eV_per_atom": 5.79, "band_gap_eV": 0.0, "states_at_fermi_level_per_eV_per_atom": 0.46, "unenhanced_sommerfeld_coefficient_mJ_per_K2_per_mol_of_atoms": 1.08, "density_g_per_cm3": 9.63, "volume_Å3_per_atom": 20.55, "magnetic_order": "none", "formation_energy_with_spin_orbit_eV_per_atom": -0.909, "band_gap_with_spin_orbit_eV": 0.0, "states_at_fermi_level_with_spin_orbit_per_eV_per_atom": 0.47, "dimensions_of_bonding": 3, "is_polar": false, "nearest_neighbours_Å": {"Y–Ir": 2.99, "Y–Pd": 2.99}, "neighbours": {"Y": "4 Ir at 2.99 Å, 4 Pd at 2.99 Å and 6 Y at 3.45 Å", "Ir": "8 Y at 2.99 Å and 6 Pd at 3.45 Å", "Pd": "8 Y at 2.99 Å and 6 Ir at 3.45 Å"}, "lowest_mixture_of_other_formulas": [{"formula": "Y3Ir2Pd", "space_group": "Cmmm", "share_of_atoms": 0.75, "formation_energy_eV_per_atom": -0.896, "structure_is_from": "Alexandria"}, {"formula": "YPd", "space_group": "Cmcm", "share_of_atoms": 0.25, "formation_energy_eV_per_atom": -0.921, "structure_is_from": "the Materials Project"}], "energy_above_that_mixture_meV_per_atom": -22}, "structure": {"cell": {"a": 6.902}, "sites": [["Y", "8c", 0.25, 0.25, 0.25], ["Ir", "4a", 0, 0, 0], ["Pd", "4b", 0.5, 0.5, 0.5]], "relaxed_in": "r²SCAN", "before_relaxation": {"source": "a calculated one from the Materials Project", "space_group": "Fm-3m", "cell": {"a": 6.905}, "sites": [["Y", "8c", 0.25, 0.25, 0.25], ["Ir", "4a", 0, 0, 0], ["Pd", "4b", 0.5, 0.5, 0.5]]}}, "notes_on_the_results": {"notes": ["No lower state came from starting with parallel or opposed spins."]}, "run_times": {"relaxation_and_ground_state": ["Our DFT code, r²SCAN single point, 9 runs: from 5 s (4 atoms, 5×5×5 k-mesh, spin-polarised) to 13 s (8 atoms, 256 k-points, spin-polarised, light settings) on 4 vCPUs (AMD EPYC), summing to 65 s.", "Our DFT code, r²SCAN relaxation, 2 runs (4 atoms): 6 s (8×8×8 k-mesh, 2 steps) and 16 s (14×14×14 k-mesh, 4 steps) on 4 vCPUs (AMD EPYC).", "Our DFT code, r²SCAN single point with band energies (4 atoms, 8×8×8 k-mesh, bands at 108 k-points): 8 s on 4 vCPUs (AMD EPYC).", "Our DFT code, r²SCAN single point with density of states (4 atoms, 12×12×12 k-mesh): 7 s on 4 vCPUs (AMD EPYC).", "Our DFT code, r²SCAN+SOC single point with density of states (4 atoms, 12×12×12 k-mesh): 9 s on 16 vCPUs (AMD EPYC).", "Together these used 9.2 vCPU-minutes."]}}